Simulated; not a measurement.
{"formula": "Ta6CrPt", "space_group": "I4/mmm", "property": "Bader charges", "method": {"name": "r²SCAN, with Bader's analysis of the density", "program": "our DFT code", "known_error": "In our tests on over 100 crystals, our DFT code's and VASP's mean charges of an element differed by 0.01 e in the median, and by about 0.3 e at most, in perchlorates, where our DFT code's match a calculation with all the electrons."}, "notes": ["Sites are numbered by element in the order of the structure's list, and are given only where an element's atoms differ by 0.05 e or more.", "A Bader charge is not an oxidation state: in a salt it's usually smaller, and in an alloy it also counts how the atoms share the space.", "Our own script averages the atoms' charges, and gives any maximum of the density on a bond between two like atoms of a non-metal or metalloid to those atoms.", "Electrons between the atoms, as in an electride, count as an atom's unless the density has a maximum there.", "The values leave out spin–orbit coupling.", "The remaining notes are on the crystal's structure and ground state.", "r²SCAN puts the magnetic metals Cr, Fe and Co too low in energy beside many of their compounds, so one that has been made can seem unstable, most of all where that element is among its competing phases."], "values": {"mean_charges_e": {"Ta": 0.34, "Cr": -0.12, "Pt": -1.91}, "charges_of_unlike_sites_e": {"Ta1": 0.06, "Ta2": 0.48}, "mean_basin_volumes_Å3": {"Ta": 16.5, "Cr": 13.8, "Pt": 21.9}}, "structure": {"cell": {"a": 4.538, "c": 13.089}, "sites": [["Ta", "4e", 0, 0, 0.2476], ["Ta", "8g", 0, 0.5, 0.1213], ["Cr", "2a", 0, 0, 0], ["Pt", "2b", 0, 0, 0.5]], "relaxed_in": "r²SCAN", "starting_structure": "a calculated one from the Alexandria database"}, "ground_state": {"method": "r²SCAN", "program": "our DFT code", "energy_above_hull_meV_per_atom": 113, "magnetic_order": "none"}, "run_times": {"this_property": ["Our DFT code, r²SCAN single point with Bader charges (8 atoms, 800 k-points): 44 s on 4 vCPUs (Intel Xeon)."]}}